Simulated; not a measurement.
{"formula": "RaPbF6", "space_group": "R-3", "property": "refractive index and optical absorption", "method": {"name": "r²SCAN by independent particles, moved to HSE06's gap, without excitons, local fields, phonons or spin–orbit coupling", "program": "dft", "known_error": "In our tests on 54 crystals with direct gaps over 1.2 eV, it missed the refractive index measured below the gap by 3% on average, while Abbe numbers were about a quarter too high, and absorption near the edge was often only half the measured."}, "notes": ["If p, d or f levels of Pb form a band edge, spin–orbit coupling mixes them, which can shrink the spread between polarisations.", "The onsets rest on HSE06's gap, which is too narrow in such halides, and leave out excitons, which lower a real edge and so take back part of that error. In our tests on five, that gap lay from 1.5 eV under the measured edge of absorption to 0.3 above it.", "The remaining notes are on the crystal's structure and ground state.", "Nearly all the compounds of Ra from which the hull is built are copies of like elements' compounds, so a missing competing phase is likelier than usual.", "The gap of a halide in r²SCAN is typically 25 to 35% too narrow, by our tests."], "caution": "Some of these results are doubtful; see the notes after them.", "values": {"refractive_index_at_long_wavelengths": 1.6, "electronic_permittivity": 2.56, "refractive_index_at_589_nm": 1.62, "refractive_index_at_589_nm_by_polarisation": {"across c": 1.6, "along c": 1.65}, "birefringence_at_long_wavelengths": 0.041, "birefringence_at_589_nm": 0.043, "abbe_number": 51, "onset_of_direct_absorption_at_1_per_μm_eV": 5.54, "onset_above_band_gap_eV": 0.17, "onset_of_direct_absorption_at_10_per_μm_eV": 5.99, "direct_absorption_at_589_nm_per_μm": 0, "efficiency_of_an_ideal_solar_cell_0.5_μm_thick_by_direct_absorption_percent": 0.0}, "structure": {"cell": {"a": 7.591, "c": 7.655}, "sites": [["Ra", "3a", 0, 0, 0], ["Pb", "3b", 0, 0, 0.5], ["F", "18f", 0.0592, 0.2355, 0.6717]], "relaxed_in": "r²SCAN", "starting_structure": "a guess, made by putting other elements into another crystal's structure, with its cell estimated from like compounds, by learned potentials and a fit to DFT's volumes"}, "ground_state": {"method": "r²SCAN", "program": "dft", "energy_above_hull_meV_per_atom": 0, "magnetic_order": "none"}, "notes_on_the_results": {"notes": ["Every transition is moved up by 1.40 eV, which makes the least direct gap 5.53 eV, as in HSE06. The band gap in HSE06 is 5.37 eV, and without phonons nothing is absorbed between the two.", "The transition across r²SCAN's least direct gap, at Γ, is allowed: its Kane energy 2|p|²/m is 2.10 eV, as a mean over polarisations (3.2 across c and 0.00 along c). That is summed over the 2 transitions within about 0.03 eV of the lowest.", "Some polarisation reaches 1 per μm at 5.53 eV, and at 5.94 eV all of them do, a spread of 0.41 eV. By axis, it is first reached at 5.53 eV across c and 5.94 eV along c.", "Up to 13 eV, the mean ε₂, smoothed by 0.1 eV, has peaks of 1.5 at 7.0 eV, 0.96 at 7.5 eV, 4.3 at 8.7 eV and 2.5 at 12.3 eV.", "Spin–orbit coupling, which is left out, narrows the least direct gap by 0.10 eV, and may move the onsets by as much."]}, "run_times": {"this_property": ["HSE06 single point with band energies (8 atoms, 54 k-points, bands at 3 k-points): 18 s on 16 vCPUs (Intel Xeon).", "r²SCAN single point with independent-particle optics, 2 runs (8 atoms, 162 k-points): 16 s (1 k-point for the optics, 21 empty bands) and 5.7 min (32 empty bands, k·p interpolation between the k-points) on 4 vCPUs (Intel Xeon).", "Together these used 28 vCPU-minutes."]}}